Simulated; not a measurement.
{"formula": "YScS", "space_group": "P3m1", "property": "orbital make-up of the electronic states", "method": {"name": "r²SCAN, with Löwdin's projections of the states", "program": "our DFT code", "known_error": "In our tests on 61 crystals, our DFT code and VASP agreed within 0.05 eV on a centre and 1 point on a share nine times in ten, but another choice of orbitals often changes a share by 10 to 60% of itself, and typically moves a centre by 0.1 eV, or by 0.3 for an early metal's d and 0.7 for a metal's p."}, "notes": ["Our DFT code projects the states on free atoms' orbitals, made orthogonal by Löwdin's method, and our own script averages over energy, so counts and shares are approximate.", "A shell's centre is the mean energy of the middle 80% of its filled states, over all its element's atoms, and its marks are the means around their 10% and 90% points. Its count includes its share of the bonds, so a formally empty shell has one too.", "Energies are from the Fermi level, and states are counted down to −17 eV. A shell may have gaps between its marks, so its centre is a mean and needn't be a level. Weight in a distant band can pull a mark far out, and the centre too.", "Densities of states are of both spins, and are converged to about 5%, except beside narrow peaks and in dips. Those at the Fermi level are averaged over about 0.1 eV, so beside a steep edge they take in its tail.", "The rest of the states lies in shells that aren't named, such as most elements' outer s, or in no orbital, as between the atoms. Most metals' empty p shells aren't projected on, so their neighbours' counts and shares take in part of that weight.", "The d shells of Y and Sc are wide enough to take in part of the neighbours' states, so their weight in the filled states and at the Fermi level can be too high.", "The remaining notes are on the crystal's structure and ground state.", "r²SCAN can give a metal moments that are too large, or that the real one lacks, and can choose the wrong order."], "structure": {"cell": {"a": 3.663, "c": 6.042}, "sites": [["Y", "1a", 0, 0, 0], ["Sc", "1b", "1/3", "2/3", 0.4606], ["S", "1c", "2/3", "1/3", 0.7097]], "relaxed_in": "r²SCAN", "starting_structure": "a calculated one from the Alexandria database"}, "values": {"filled_shells": {"Y 4d": {"electrons_per_atom": 2.1, "centre_eV": -2.17, "lower_mark_eV": null, "upper_mark_eV": -0.3}, "Sc 3d": {"electrons_per_atom": 1.8, "centre_eV": -1.93, "lower_mark_eV": -6.7, "upper_mark_eV": -0.3}, "S 3p": {"electrons_per_atom": 4.7, "centre_eV": -5.24, "lower_mark_eV": -6.3, "upper_mark_eV": -4.0}}, "states_at_the_fermi_level_per_eV_per_atom": 0.53, "mean_states_per_eV_per_atom_in_ranges_from_the_fermi_level": {"−1.5 to 0 eV": 0.69, "−0.3 to 0 eV": 0.43, "0 to 0.3 eV": 0.68, "0 to 1.5 eV": 0.76}, "shares_at_the_fermi_level_percent": {"Sc 3d": 46, "Y 4d": 39, "S 3p": 3, "the rest": 12}, "states_at_the_fermi_level_per_eV_per_atom_of_its_element": {"Y 4d": 0.61, "Sc 3d": 0.73, "S 3p": 0.048}}, "ground_state": {"method": "r²SCAN", "program": "our DFT code", "energy_above_hull_meV_per_atom": 79, "magnetic_order": "antiferromagnetic"}, "notes_on_the_results": {"notes": ["Part of Y 4d lies far down, among the s bands, which pull its lower mark down to −7.9 eV, so that isn't given as a value.", "Within 1.5 eV of the Fermi level the density of states, per eV and atom and averaged over about 0.1 eV, is highest (1.35) at −0.85 eV. It stays above half of that from −1.03 to −0.73 eV. Within 1.5 eV of the Fermi level it is lowest (0.39) at −0.15 eV."]}, "run_times": {"this_property": ["Our DFT code, r²SCAN single point with density of states (6 atoms, 363 k-points, 2,646-point k-mesh for the density of states, spin-polarised): 21 s on 16 vCPUs (AMD EPYC)."]}}